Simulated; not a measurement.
{"material": "amorphous Ta₂O₅ on GaP", "family": "amorphous insulators on silicon, germanium and other cubic channels", "design": {"channel": "GaP", "host": "Ta", "guest": null, "share": 0.1, "nitrogen": 0}, "what": "one periodic stack of amorphous Ta₂O₅ and GaP(001), with two interfaces", "formula": "Ga48Ta32O92P40", "method": "A stack is periodic, with two abrupt interfaces on GaP(001), and has no native oxide, interlayer, hydrogen or fixed charge. Both of the channel's faces end in Ga. The insulator has just enough extra anions to take the electrons of the faces' cut bonds. The insulator was melted and quenched between the faces by the learned potential PET-MAD, with every mass set to 25 u, under restraints that keep the channel whole, its back bonds free of anions, the anions apart and the film unpolarised. Then r²SCAN relaxed it for up to about eight steps at one k-point, with the channel's inner planes held, and lined up the two sides by the potentials at their atoms. The insulator's edges are medians over 6 cells of the glass alone, which PET-MAD quenched and r²SCAN relaxed. They are from PBE0 with 1/ε∞ of exact exchange, in one snapshot of PET-MAD's zero-point and 300 K vibrations. The channel's edges are HSE06's at r²SCAN's lattice, with the valence edge raised as spin–orbit coupling raises r²SCAN's. The code is our DFT code, but for the channel's lattice and spin–orbit shift and the glass's ε∞, which are VASP's.", "check_against_measurements": {"summary": "This method failed its check, against internal photoemission from one group on 12 channels and photoemission from seven groups on silicon. Between channels, a change in the insulator's conduction edge over the channel's valence edge was 0.68 eV off (root mean square), where 0.5 was allowed and predicting no change gives 0.70. A change of insulator was 0.69 eV off for electrons, against 0.64, and 0.87 for holes, against 0.92. Without silica, both were about twice as far off as predicting no change. Against internal photoemission, the conduction edges of insulators other than silica lay 0.5 eV too low on silicon, on average, and 0.5 eV too high on germanium. Barriers for holes were 0.7 eV too high on average, and Al₂O₃'s and HfO₂'s on silicon 0.9 to 2.3 eV too high. Nine of the alloy channels weren't compared, SiGe among them. The channel's gap, which the barrier for electrons subtracts, is unchecked, as are the density, the permittivity and the bonds.", "properties": {}}, "caveats": ["The potential feels no long-range field, and it sets where the ions near the interface end up, and so the interface's dipole. Melting eight pairs again in r²SCAN moved their mean barriers by up to 0.7 eV, and the standard errors leave that out.", "A stack has a gap if r²SCAN gives it over 0.3 eV at its one k-point. The others are averaged in, and the mean is unsound if they are the majority.", "By our own rule, a cell is partly crystallised if its cations' strongest Bragg peak is over half a perfect crystal's. Glassy ones have 0.15 to 0.4 of it, and some lie between.", "The hybrid's gaps of these glasses can miss those of real films by about 2 eV either way. Silica's is 9.9 eV against a measured 8.9 (Afanas'ev and Stesmans, 2000)."], "this_stack": {"electron_barrier_ev": 0.987, "hole_barrier_ev": 2.455, "r2scan_gap_at_one_k_point_ev": 2.333}, "mean_of_all_stacks": {"electron_barrier_ev": 0.711, "hole_barrier_ev": 2.731, "percent_with_a_gap": 100.0}, "partly_crystallised": false, "strongest_bragg_peak_of_the_cations": 0.293, "mean_atom_of_the_channel_faces": {"bonds_to_insulator_anions": 2.125, "bonds_to_insulator_cations": 0.062, "bonds_along_the_face": 0.0, "share_with_under_four_bonds": 0.0}, "largest_force_left_ev_angstrom": 0.073, "quench_ps": 14.1, "structure_from_learned_potential": {"lattice_angstrom": [[10.9, 0.0, 0.0], [0.0, 10.9, 0.0], [0.0, 0.0, 32.482]], "sites_fractional": [["Ga", 0.0296, 0.0205, 0.4263], ["Ga", 0.2394, 0.2573, 0.4278], ["Ga", 0.9782, 0.4705, 0.4225], ["Ga", 0.266, 0.7636, 0.4167], ["Ga", 0.4866, 0.9813, 0.4153], ["Ga", 0.7609, 0.2734, 0.4178], ["Ga", 0.5336, 0.5254, 0.4128], ["Ga", 0.7543, 0.7519, 0.4038], ["P", 0.1247, 0.3719, 0.3798], ["P", 0.3744, 0.1349, 0.3831], ["P", 0.1304, 0.8846, 0.3792], ["P", 0.3728, 0.6203, 0.3764], ["P", 0.6329, 0.3812, 0.3732], ["P", 0.8809, 0.1238, 0.3828], ["P", 0.6241, 0.8839, 0.3704], ["P", 0.8858, 0.615, 0.3753], ["Ga", 0.0001, 0.2474, 0.3375], ["Ga", 0.2542, 0.007, 0.3366], ["Ga", 0.0049, 0.7535, 0.3365], ["Ga", 0.2468, 0.4951, 0.336], ["Ga", 0.5004, 0.2518, 0.3365], ["Ga", 0.7597, 0.0086, 0.3353], ["Ga", 0.4967, 0.7486, 0.3339], ["Ga", 0.7561, 0.5032, 0.3327], ["P", 0.125, 0.125, 0.2936], ["P", 0.375, 0.375, 0.2936], ["P", 0.125, 0.625, 0.2936], ["P", 0.375, 0.875, 0.2936], ["P", 0.625, 0.125, 0.2936], ["P", 0.875, 0.375, 0.2936], ["P", 0.625, 0.625, 0.2936], ["P", 0.875, 0.875, 0.2936], ["Ga", 0.0, 0.0, 0.2517], ["Ga", 0.25, 0.25, 0.2517], ["Ga", 0.0, 0.5, 0.2517], ["Ga", 0.25, 0.75, 0.2517], ["Ga", 0.5, 0.0, 0.2517], ["Ga", 0.75, 0.25, 0.2517], ["Ga", 0.5, 0.5, 0.2517], ["Ga", 0.75, 0.75, 0.2517], ["P", 0.125, 0.375, 0.2097], ["P", 0.375, 0.125, 0.2097], ["P", 0.125, 0.875, 0.2097], ["P", 0.375, 0.625, 0.2097], ["P", 0.625, 0.375, 0.2097], ["P", 0.875, 0.125, 0.2097], ["P", 0.625, 0.875, 0.2097], ["P", 0.875, 0.625, 0.2097], ["Ga", 0.0, 0.25, 0.1678], ["Ga", 0.25, 0.0, 0.1678], ["Ga", 0.0, 0.75, 0.1678], ["Ga", 0.25, 0.5, 0.1678], ["Ga", 0.5, 0.25, 0.1678], ["Ga", 0.75, 0.0, 0.1678], ["Ga", 0.5, 0.75, 0.1678], ["Ga", 0.75, 0.5, 0.1678], ["P", 0.125, 0.125, 0.1258], ["P", 0.375, 0.375, 0.1258], ["P", 0.125, 0.625, 0.1258], ["P", 0.375, 0.875, 0.1258], ["P", 0.625, 0.125, 0.1258], ["P", 0.875, 0.375, 0.1258], ["P", 0.625, 0.625, 0.1258], ["P", 0.875, 0.875, 0.1258], ["Ga", 0.9966, 0.9977, 0.0812], ["Ga", 0.2455, 0.2499, 0.0852], ["Ga", 0.9987, 0.5007, 0.0828], ["Ga", 0.2511, 0.7479, 0.0852], ["Ga", 0.501, 0.0018, 0.0818], ["Ga", 0.7537, 0.2453, 0.0842], ["Ga", 0.5037, 0.5003, 0.0859], ["Ga", 0.7545, 0.7512, 0.0803], ["P", 0.1299, 0.3763, 0.043], ["P", 0.3596, 0.1228, 0.0421], ["P", 0.1185, 0.8553, 0.0415], ["P", 0.3804, 0.6243, 0.0448], ["P", 0.6258, 0.3726, 0.0467], ["P", 0.8743, 0.1286, 0.0381], ["P", 0.6368, 0.8871, 0.0369], ["P", 0.8683, 0.613, 0.0358], ["Ga", 0.9856, 0.2779, 0.0002], ["Ga", 0.2467, 0.979, 0.0023], ["Ga", 0.0364, 0.6879, 0.9984], ["Ga", 0.2743, 0.4854, 0.0024], ["Ga", 0.4825, 0.2662, 0.0089], ["Ga", 0.7584, 0.0145, 0.988], ["Ga", 0.4891, 0.7654, 0.0064], ["Ga", 0.7492, 0.4609, 0.9956], ["O", 0.1797, 0.479, 0.7863], ["O", 0.2437, 0.5483, 0.5235], ["O", 0.9032, 0.8677, 0.6251], ["O", 0.1771, 0.5228, 0.6319], ["Ta", 0.4962, 0.9658, 0.6375], ["Ta", 0.485, 0.916, 0.7473], ["O", 0.725, 0.1123, 0.5509], ["O", 0.6451, 0.5034, 0.6734], ["O", 0.4764, 0.8337, 0.7964], ["O", 0.4421, 0.3837, 0.5481], ["O", 0.4887, 0.7848, 0.6362], ["Ta", 0.9078, 0.1152, 0.6819], ["O", 0.4408, 0.0821, 0.7614], ["Ta", 0.1745, 0.0465, 0.5104], ["Ta", 0.1935, 0.6347, 0.8142], ["O", 0.6487, 0.2203, 0.4569], ["O", 0.862, 0.375, 0.4433], ["O", 0.533, 0.7425, 0.7209], ["O", 0.4111, 0.5565, 0.6665], ["O", 0.8697, 0.369, 0.9746], ["Ta", 0.2061, 0.9626, 0.6838], ["O", 0.4461, 0.0155, 0.9138], ["O", 0.9506, 0.1865, 0.7348], ["O", 0.1572, 0.5844, 0.976], ["O", 0.3825, 0.3295, 0.7081], ["Ta", 0.8635, 0.865, 0.4911], ["O", 0.9063, 0.1999, 0.8927], ["Ta", 0.1692, 0.5967, 0.9113], ["Ta", 0.2218, 0.354, 0.8243], ["Ta", 0.1068, 0.6428, 0.5029], ["Ta", 0.5423, 0.7731, 0.4753], ["O", 0.0279, 0.9593, 0.4809], ["O", 0.2075, 0.2609, 0.8783], ["O", 0.0989, 0.6725, 0.8627], ["O", 0.0645, 0.0737, 0.6657], ["O", 0.0588, 0.5171, 0.4688], ["O", 0.5274, 0.5516, 0.8735], ["Ta", 0.3037, 0.4237, 0.6633], ["Ta", 0.5529, 0.6667, 0.6725], ["Ta", 0.7553, 0.8349, 0.7929], ["O", 0.4986, 0.302, 0.9083], ["O", 0.7247, 0.7248, 0.6625], ["O", 0.9032, 0.4702, 0.7117], ["Ta", 0.8636, 0.7939, 0.6851], ["O", 0.1922, 0.7358, 0.466], ["Ta", 0.0099, 0.1744, 0.7891], ["O", 0.1757, 0.2448, 0.7733], ["O", 0.8329, 0.9703, 0.6942], ["O", 0.1596, 0.9847, 0.9526], ["O", 0.901, 0.9221, 0.9743], ["O", 0.5091, 0.7237, 0.951], ["O", 0.2481, 0.1135, 0.7116], ["O", 0.8605, 0.8471, 0.4329], ["O", 0.5791, 0.1705, 0.9751], ["O", 0.2203, 0.815, 0.8062], ["O", 0.1537, 0.4148, 0.6978], ["O", 0.5517, 0.9715, 0.4696], ["O", 0.9501, 0.9595, 0.8881], ["Ta", 0.4083, 0.8391, 0.924], ["O", 0.6217, 0.6715, 0.4347], ["O", 0.1475, 0.134, 0.4534], ["O", 0.9422, 0.7133, 0.5], ["O", 0.2604, 0.768, 0.9122], ["O", 0.0383, 0.3024, 0.8303], ["O", 0.0725, 0.8835, 0.7184], ["O", 0.2993, 0.9557, 0.4992], ["Ta", 0.5117, 0.6851, 0.8326], ["O", 0.0547, 0.4599, 0.9105], ["Ta", 0.642, 0.1035, 0.4968], ["Ta", 0.0781, 0.8514, 0.776], ["O", 0.8925, 0.9115, 0.5509], ["O", 0.3248, 0.9865, 0.6409], ["O", 0.9252, 0.86, 0.8025], ["O", 0.4151, 0.8322, 0.4342], ["O", 0.373, 0.3022, 0.8017], ["O", 0.2963, 0.3516, 0.4706], ["Ta", 0.8075, 0.067, 0.8689], ["O", 0.6715, 0.6866, 0.808], ["O", 0.5092, 0.4647, 0.463], ["O", 0.9943, 0.6779, 0.6748], ["O", 0.6637, 0.9376, 0.7597], ["O", 0.3368, 0.3187, 0.6198], ["O", 0.0679, 0.6766, 0.7743], ["O", 0.6519, 0.9363, 0.6075], ["Ta", 0.0524, 0.8477, 0.5926], ["O", 0.4966, 0.1591, 0.5263], ["O", 0.8651, 0.1199, 0.8166], ["O", 0.1175, 0.978, 0.5618], ["O", 0.2524, 0.1762, 0.5439], ["O", 0.4545, 0.6609, 0.5034], ["O", 0.3307, 0.54, 0.9281], ["O", 0.4006, 0.3889, 0.9796], ["O", 0.4932, 0.8, 0.8745], ["Ta", 0.5643, 0.1384, 0.9182], ["O", 0.7919, 0.0287, 0.4821], ["O", 0.0299, 0.7271, 0.9398], ["O", 0.9139, 0.4445, 0.6335], ["O", 0.0931, 0.0293, 0.7932], ["O", 0.374, 0.6228, 0.8069], ["O", 0.1491, 0.8442, 0.6386], ["Ta", 0.0427, 0.5147, 0.6677], ["O", 0.3768, 0.8843, 0.9834], ["Ta", 0.7916, 0.4158, 0.6748], ["Ta", 0.4917, 0.4684, 0.9242], ["Ta", 0.0192, 0.9012, 0.9356], ["O", 0.719, 0.0423, 0.9318], ["O", 0.3257, 0.8866, 0.7194], ["Ta", 0.3992, 0.2227, 0.5699], ["O", 0.0878, 0.7098, 0.5619], ["O", 0.0807, 0.2324, 0.9552], ["O", 0.2389, 0.501, 0.8595], ["O", 0.7773, 0.2495, 0.6815], ["O", 0.5436, 0.9899, 0.6897], ["O", 0.8658, 0.1227, 0.6227], ["O", 0.6327, 0.4928, 0.9548], ["Ta", 0.3357, 0.215, 0.7486], ["Ta", 0.3832, 0.4661, 0.502], ["O", 0.8256, 0.7615, 0.739], ["Ta", 0.053, 0.2887, 0.9025], ["Ta", 0.7949, 0.0055, 0.589], ["O", 0.487, 0.1207, 0.6063], ["O", 0.6933, 0.8035, 0.5022], ["O", 0.7348, 0.9215, 0.8438], ["O", 0.6548, 0.1521, 0.868]]}, "structure_after_r2scan": {"lattice_angstrom": [[10.9, 0.0, 0.0], [0.0, 10.9, 0.0], [0.0, 0.0, 32.482]], "sites_fractional": [["Ga", 0.0279, 0.0242, 0.4268], ["Ga", 0.2393, 0.2582, 0.4287], ["Ga", 0.9769, 0.47, 0.4231], ["Ga", 0.2658, 0.764, 0.4183], ["Ga", 0.4857, 0.9803, 0.4165], ["Ga", 0.7606, 0.274, 0.4185], ["Ga", 0.5323, 0.5253, 0.4141], ["Ga", 0.7508, 0.751, 0.4041], ["P", 0.1243, 0.3727, 0.3803], ["P", 0.3741, 0.1347, 0.384], ["P", 0.1296, 0.8852, 0.3804], ["P", 0.3717, 0.6203, 0.3774], ["P", 0.6316, 0.3816, 0.374], ["P", 0.8792, 0.1244, 0.3829], ["P", 0.6218, 0.8839, 0.3705], ["P", 0.8848, 0.6152, 0.3761], ["Ga", 0.9999, 0.2478, 0.3375], ["Ga", 0.2536, 0.0062, 0.3369], ["Ga", 0.0049, 0.7537, 0.3368], ["Ga", 0.2467, 0.4953, 0.3361], ["Ga", 0.5, 0.2512, 0.3366], ["Ga", 0.7587, 0.0078, 0.3352], ["Ga", 0.4953, 0.7475, 0.3341], ["Ga", 0.7554, 0.5026, 0.333], ["P", 0.125, 0.125, 0.2936], ["P", 0.375, 0.375, 0.2936], ["P", 0.125, 0.625, 0.2936], ["P", 0.375, 0.875, 0.2936], ["P", 0.625, 0.125, 0.2936], ["P", 0.875, 0.375, 0.2936], ["P", 0.625, 0.625, 0.2936], ["P", 0.875, 0.875, 0.2936], ["Ga", 0.0, 0.0, 0.2517], ["Ga", 0.25, 0.25, 0.2517], ["Ga", 0.0, 0.5, 0.2517], ["Ga", 0.25, 0.75, 0.2517], ["Ga", 0.5, 0.0, 0.2517], ["Ga", 0.75, 0.25, 0.2517], ["Ga", 0.5, 0.5, 0.2517], ["Ga", 0.75, 0.75, 0.2517], ["P", 0.125, 0.375, 0.2097], ["P", 0.375, 0.125, 0.2097], ["P", 0.125, 0.875, 0.2097], ["P", 0.375, 0.625, 0.2097], ["P", 0.625, 0.375, 0.2097], ["P", 0.875, 0.125, 0.2097], ["P", 0.625, 0.875, 0.2097], ["P", 0.875, 0.625, 0.2097], ["Ga", 0.0, 0.25, 0.1678], ["Ga", 0.25, 0.0, 0.1678], ["Ga", 0.0, 0.75, 0.1678], ["Ga", 0.25, 0.5, 0.1678], ["Ga", 0.5, 0.25, 0.1678], ["Ga", 0.75, 0.0, 0.1678], ["Ga", 0.5, 0.75, 0.1678], ["Ga", 0.75, 0.5, 0.1678], ["P", 0.125, 0.125, 0.1258], ["P", 0.375, 0.375, 0.1258], ["P", 0.125, 0.625, 0.1258], ["P", 0.375, 0.875, 0.1258], ["P", 0.625, 0.125, 0.1258], ["P", 0.875, 0.375, 0.1258], ["P", 0.625, 0.625, 0.1258], ["P", 0.875, 0.875, 0.1258], ["Ga", 0.9942, 0.999, 0.0816], ["Ga", 0.2437, 0.2522, 0.0846], ["Ga", 0.9988, 0.5005, 0.0822], ["Ga", 0.249, 0.7492, 0.0848], ["Ga", 0.4994, 0.0011, 0.0821], ["Ga", 0.753, 0.2468, 0.0852], ["Ga", 0.5001, 0.502, 0.0858], ["Ga", 0.7517, 0.7532, 0.0809], ["P", 0.1296, 0.3776, 0.041], ["P", 0.3576, 0.1213, 0.0424], ["P", 0.1134, 0.8571, 0.0417], ["P", 0.3758, 0.6234, 0.0439], ["P", 0.6242, 0.3729, 0.0479], ["P", 0.87, 0.1299, 0.0392], ["P", 0.634, 0.8881, 0.0369], ["P", 0.8634, 0.6149, 0.0372], ["Ga", 0.9787, 0.2781, 0.0011], ["Ga", 0.2418, 0.9801, 0.0023], ["Ga", 0.0248, 0.695, 0.9988], ["Ga", 0.272, 0.4896, 0.9982], ["Ga", 0.4867, 0.26, 0.0102], ["Ga", 0.7458, 0.0257, 0.9887], ["Ga", 0.4861, 0.7655, 0.0068], ["Ga", 0.7459, 0.4645, 0.9975], ["O", 0.1705, 0.4602, 0.791], ["O", 0.2432, 0.5499, 0.5248], ["O", 0.9007, 0.8694, 0.6277], ["O", 0.1775, 0.5146, 0.6322], ["Ta", 0.4908, 0.962, 0.6382], ["Ta", 0.4817, 0.9068, 0.7479], ["O", 0.7203, 0.1126, 0.5526], ["O", 0.6445, 0.5073, 0.6655], ["O", 0.4628, 0.8276, 0.7969], ["O", 0.438, 0.3833, 0.5501], ["O", 0.4859, 0.7796, 0.6358], ["Ta", 0.9033, 0.1196, 0.6831], ["O", 0.4411, 0.0746, 0.7625], ["Ta", 0.1738, 0.0471, 0.5101], ["Ta", 0.1779, 0.6222, 0.8156], ["O", 0.6474, 0.223, 0.4577], ["O", 0.8631, 0.373, 0.4446], ["O", 0.5232, 0.7333, 0.7221], ["O", 0.4086, 0.5509, 0.6698], ["O", 0.863, 0.3702, 0.976], ["Ta", 0.1994, 0.9569, 0.6859], ["O", 0.4359, 0.0155, 0.9164], ["O", 0.9448, 0.1979, 0.7357], ["O", 0.1406, 0.5879, 0.977], ["O", 0.3738, 0.3214, 0.7112], ["Ta", 0.8619, 0.8679, 0.4916], ["O", 0.8822, 0.2099, 0.893], ["Ta", 0.156, 0.5935, 0.9132], ["Ta", 0.2189, 0.3395, 0.8293], ["Ta", 0.1045, 0.641, 0.5039], ["Ta", 0.5429, 0.7724, 0.4767], ["O", 0.0256, 0.9604, 0.4811], ["O", 0.2022, 0.2618, 0.8843], ["O", 0.0849, 0.6642, 0.8639], ["O", 0.0609, 0.0736, 0.6692], ["O", 0.0566, 0.5162, 0.4701], ["O", 0.51, 0.5533, 0.877], ["Ta", 0.3022, 0.4178, 0.6654], ["Ta", 0.5498, 0.6648, 0.6725], ["Ta", 0.749, 0.8268, 0.7981], ["O", 0.4991, 0.303, 0.9121], ["O", 0.7237, 0.7327, 0.6713], ["O", 0.8918, 0.4688, 0.7086], ["Ta", 0.8724, 0.7993, 0.6864], ["O", 0.1904, 0.7355, 0.4675], ["Ta", 0.0009, 0.1634, 0.7888], ["O", 0.1774, 0.2168, 0.7821], ["O", 0.831, 0.9756, 0.6966], ["O", 0.1573, 0.98, 0.9522], ["O", 0.8939, 0.9335, 0.9756], ["O", 0.4981, 0.7217, 0.9508], ["O", 0.2412, 0.1047, 0.7161], ["O", 0.852, 0.8484, 0.4341], ["O", 0.5863, 0.1604, 0.9772], ["O", 0.1907, 0.8004, 0.8026], ["O", 0.1474, 0.411, 0.6986], ["O", 0.5537, 0.9722, 0.4703], ["O", 0.9412, 0.9706, 0.889], ["Ta", 0.3957, 0.8378, 0.9253], ["O", 0.6212, 0.6709, 0.4362], ["O", 0.1433, 0.1376, 0.4543], ["O", 0.9422, 0.7174, 0.5007], ["O", 0.2513, 0.7579, 0.9137], ["O", 0.0351, 0.2836, 0.8346], ["O", 0.0619, 0.8637, 0.7149], ["O", 0.3014, 0.9628, 0.497], ["Ta", 0.4974, 0.6815, 0.8346], ["O", 0.0402, 0.4561, 0.9132], ["Ta", 0.6407, 0.1056, 0.4973], ["Ta", 0.0422, 0.8223, 0.7738], ["O", 0.8905, 0.9112, 0.5531], ["O", 0.3197, 0.985, 0.6436], ["O", 0.9173, 0.8311, 0.8144], ["O", 0.4162, 0.8306, 0.4357], ["O", 0.3707, 0.2949, 0.8052], ["O", 0.2934, 0.352, 0.4724], ["Ta", 0.7968, 0.0704, 0.87], ["O", 0.6608, 0.6808, 0.8117], ["O", 0.5072, 0.4637, 0.4643], ["O", 0.9865, 0.6694, 0.6716], ["O", 0.6595, 0.9216, 0.7606], ["O", 0.3373, 0.3129, 0.6223], ["O", 0.0497, 0.6473, 0.7747], ["O", 0.6508, 0.9355, 0.6099], ["Ta", 0.0475, 0.8436, 0.5922], ["O", 0.4936, 0.1588, 0.5268], ["O", 0.8541, 0.1174, 0.8169], ["O", 0.1217, 0.9657, 0.5599], ["O", 0.2479, 0.1742, 0.546], ["O", 0.456, 0.6605, 0.5051], ["O", 0.3151, 0.5294, 0.9356], ["O", 0.4055, 0.385, 0.9823], ["O", 0.4765, 0.8009, 0.8747], ["Ta", 0.5573, 0.1356, 0.919], ["O", 0.7932, 0.0337, 0.4841], ["O", 0.015, 0.7334, 0.9403], ["O", 0.9165, 0.4283, 0.6316], ["O", 0.0572, 0.0071, 0.785], ["O", 0.3591, 0.6188, 0.8093], ["O", 0.1452, 0.8449, 0.638], ["Ta", 0.0392, 0.5068, 0.6659], ["O", 0.3711, 0.8822, 0.9849], ["Ta", 0.786, 0.4118, 0.6706], ["Ta", 0.4852, 0.4683, 0.9283], ["Ta", 0.0091, 0.9076, 0.9365], ["O", 0.7123, 0.0397, 0.9305], ["O", 0.3203, 0.8815, 0.7206], ["Ta", 0.3963, 0.2206, 0.5705], ["O", 0.0787, 0.7002, 0.5646], ["O", 0.0599, 0.2196, 0.9546], ["O", 0.2313, 0.4975, 0.8635], ["O", 0.767, 0.2481, 0.6819], ["O", 0.5397, 0.9835, 0.6902], ["O", 0.8652, 0.1239, 0.6236], ["O", 0.6268, 0.4985, 0.9573], ["Ta", 0.3331, 0.2051, 0.7521], ["Ta", 0.3818, 0.4663, 0.5035], ["O", 0.8539, 0.7788, 0.7442], ["Ta", 0.0376, 0.2872, 0.903], ["Ta", 0.7916, 0.0069, 0.5904], ["O", 0.4827, 0.1164, 0.6069], ["O", 0.6927, 0.8063, 0.5041], ["O", 0.7205, 0.921, 0.8452], ["O", 0.6385, 0.1478, 0.8677]]}, "definitions": "The barrier for holes is the channel's valence edge less the insulator's, and that for electrons is the insulator's conduction edge less the channel's. By our own rule, the glass's valence edge passes over one filled level for every 20 anions, which in oxides usually puts it 0.2 to 0.7 eV under the highest, and with nitrogen can put it further. Its conduction edge passes over up to as many empty levels that are spread over fewer than ten atoms.", "run_times": ["r²SCAN and HSE06 on the channel's crystal in our DFT code (8 atoms): 15 s on 16 vCPUs (AMD EPYC).", "melt, quench and vibrations of the glass with PET-MAD, 6 runs (98 atoms): 900 to 1,981 s each on 4 vCPUs (AMD EPYC, Intel Xeon).", "r²SCAN relaxation of the glass in our DFT code, 6 runs (98 atoms): 135 to 507 s each on 16 vCPUs (AMD EPYC, Intel Xeon).", "levels of the glass in our DFT code, once with HSE06 and twice with dielectric-dependent PBE0, 6 runs (98 atoms): 205 to 414 s each on 16 vCPUs (AMD EPYC).", "melt and quench of the insulator on the channel with PET-MAD, 10 runs (212 atoms): 488 to 17,994 s each on 16 vCPUs (AMD EPYC, Intel Xeon).", "r²SCAN relaxation of the stack in our DFT code, 10 runs (212 atoms): 161 to 490 s each on 16 vCPUs (AMD EPYC, Intel Xeon)."]}